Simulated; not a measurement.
{"formula": "CaAu2Si2", "space_group": "I4/mmm", "property": "optical response and colour of a metal", "method": {"name": "r²SCAN", "program": "dft", "known_error": "In our tests on 21 metals, its reflectance near 633 nm missed the measured one by 4 percentage points in the median, but by 19 to 28 in copper, TiN and AuAl₂, and in an earlier test by 38 in VN."}, "notes": ["The spectrum is that of independent particles, without local fields or spin–orbit coupling. The free electrons' damping isn't calculated, but taken as 0.1 eV. The transitions between bands are smeared by 0.1 eV, and their lifetimes, which would smooth peaks and dips, are left out.", "A reflectance is a flat surface's at normal incidence, and the colour is that of its mirror reflection in daylight. They and ε are means over polarisations. The film is free-standing and has that mean ε, and the sunlight is AM1.5G. The sphere is far smaller than the wavelength, and a value for a range is a mean over photon energy. The dip is the lowest clear local minimum from 390 to 750 nm, and its place is only rough.", "r²SCAN puts the filled d bands of Au too high, so any transitions from them begin too low, in a true metal by some tenths of an eV.", "The lowest plasmon is taken as the first energy at which ε₁ rises through zero with an ε₂ under 2, or under 5 if that zero is sharp. The strongest peak of energy loss can lie far higher. Over 8 eV ε₁ often grazes zero, so the plasmon can be many eV wide, and another zero could have counted. Its energy hasn't been tested against measurement."], "values": {"unscreened_plasma_energy_of_free_electrons_eV": 5.72, "least_unscreened_plasma_energy_over_polarisations_eV": 5.48, "polarisation_of_plasmon_and_onset": "along c", "lowest_plasmon_eV": 14.41, "interband_onset_eV": null, "reflectance_percent": {"450 nm": 51, "550 nm": 41, "633 nm": 41, "650 nm": 42}, "permittivity_at_633_nm": {"ε1": 1.8, "ε2": 9.5}, "dip_in_reflectance": {"wavelength_nm": 610, "reflectance_percent": 40}, "interband_ε2": {"0.5 eV": 14, "0.75 eV": 21, "1 eV": 20, "1.25 eV": 12, "1.5 eV": 12, "2 eV": 9.0, "3 eV": 17, "5 eV": 5.5}, "colour_CIELAB": {"L*": 71, "a*": 2, "b*": -9, "C*": 9}, "sunlight_absorbed_by_an_opaque_piece_percent": 44, "daylight_through_a_10_nm_film_percent": 35, "width_of_hyperbolic_range_eV": 0.0, "absorption_of_a_small_sphere_in_water_um2_per_um3": {"400 to 700 nm": 15, "700 to 1350 nm": 8.7}, "mean_interband_ε2_from_800_to_2500_nm": 16}, "structure": {"cell": {"a": 4.339, "c": 10.019}, "sites": [["Ca", "2a", 0, 0, 0], ["Au", "4d", 0, 0.5, 0.25], ["Si", "4e", 0, 0, 0.3846]], "relaxed_in": "r²SCAN", "starting_structure": "a calculated one from the Materials Project"}, "ground_state": {"method": "r²SCAN", "program": "dft", "energy_above_hull_meV_per_atom": 0, "magnetic_order": "none"}, "notes_on_the_results": {"notes": ["The free electrons' plasma energy is 5.72 eV (5.5 across c and 6.2 along c). The plasmon is given for light polarised along c, where the crystal conducts best. That polarisation's ε₁ first rises through zero at 2.22 eV, but with an ε₂ of 10 that is too damped to count as a plasmon. The lowest zero that is sharp, or has little loss, is the plasmon at 14.41 eV.", "Up to 8 eV, the mean ε₂ of the transitions between bands has local peaks of 21 at 0.8 eV and 19 at 2.8 eV. For light polarised along c, the ε₂ of the transitions between bands is already over 1 at 0.3 eV, the lowest energy that is looked at, so no onset is given. A clear window, in which it stays under 1 just above the plasmon, is looked for only where the plasmon lies under 5 eV.", "At 633 nm, by axis, ε is 4.8 + 9.0i across c and −4.3 + 10i along c. Depending on the polarisation, it reflects 34% across c and 53% along c, a contrast of 19 points.", "Between 0.5 and 5 eV, a small sphere of it in water absorbs with its most prominent peak at 1.88 eV, where its cross-section for each volume is 16 μm² per μm³ and ε is −5.6 + 11i for the polarisation that absorbs most. By 5 eV that cross-section has risen further, to 78. The sphere's plasmon needs ε₁ near −3.5 and a small ε₂.", "From 1.51 eV to 2.21 eV, ε₁ is negative for one polarisation and positive for another, and that is the widest of several such stretches. But to count as hyperbolic it has to be larger in size than ε₂ in both, and no such range is 0.05 eV wide. Within that stretch it comes nearest at 1.93 eV, where ε is 4.1 + 9.2i across c and −4.8 + 11i along c."]}, "run_times": {"this_property": ["r²SCAN single point with independent-particle optics (5 atoms, 600 k-points, 33 empty bands): 3.2 min on 4 vCPUs (AMD EPYC)."]}}